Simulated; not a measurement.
{"material": "amorphous Ni₅₁Cu₃₀P₁₉", "family": "amorphous metals", "design": {"base": "Ni", "second": "P", "second_percent": 19, "third": "Cu", "third_percent": 30, "fourth": null, "fourth_percent": 0}, "nominal_atomic_percent": {"Cu": 30.0, "Ni": 51.0, "P": 19.0}, "method": "The learned potential PET-MAD-S 1.6 cooled 6 melts of about 100 atoms (starting temperature 1500 to 1800 K) at 16 to 20 K/ps, with its pressure corrected to DFT's, to 45% of their starting temperature, and then to 300 K in a few ps. r²SCAN then relaxed each glass's atoms and volume at 0 K. So fast a quench leaves more disorder than a real glass has, and the composition may really crystallise or unmix. VASP then calculated the cells in r²SCAN at one k-point, without spin. A cell counts as relaxed if no force is over 0.15 eV/Å. For the moduli, our DFT code relaxed the atoms of each cell further, to a tolerance of 0.01 eV/Å, in r²SCAN at one k-point, at VASP's volume and with spin treated as in VASP. In the cells that gave moduli, atoms moved by up to 0.84 Å, so some of the moduli are of a slightly different structure from the other values'. Our DFT code then relaxed the atoms again under each of six strains, at ±1%. A cell gives no moduli if an atom then moves by over 0.15 Å. The cells that stay elastic may be stiffer than the others. One k-point is coarse for a metal, so a finer mesh could move the moduli either way. The moduli are Voigt's averages, an upper bound. Neighbours are counted within the mean of their solid-angle shells (but within 0.4 Å of the sum of their covalent radii for a pair of B or P with B, Si, P or Ge), and their means are over the atoms. The mean bond length averages each kind of bond's median. The formation energy is from the elements' crystals and molecules, whose runs had their own cutoff and k-meshes, with no correction.", "check_against_measurements": {"summary": "Against measurements on amorphous metals, this method's mean error, and its root-mean-square error in a change, were: density 3% high and 9% (31 cases); Young's modulus 9% low and 17% (58 cases, and 2 with no value). Over amorphous materials of all sorts, they were 1% high and 2% for 50 bond lengths, and 1% high and 13% for 53 coordination numbers. No formation energy or thermal conductivity was compared. Magnetisations were compared almost only for alloys rich in Fe, Co and Ni. The spins start parallel, so a dilute alloy can keep a moment here and really be no ferromagnet, as Co₄₅Y₅₅ did, with 0.12 T. Moduli for which DFT relaxed the atoms under strain, as here, weren't compared with measurements. In those that were, a learned potential proposed how the atoms shift, which relaxes them less fully, and so gives stiffer values. So this record's method is probably further below measured moduli, on average, than that comparison shows.", "properties": {"density": {"bar": "missed, with an error in a change of 9%, against a bar of 5.5% and 80% for predicting no change", "least_change_taken_as_resolved": "10%"}, "Young's modulus": {"bar": "unchecked", "least_change_taken_as_resolved": "22%"}}}, "density_g_per_cm3": {"mean": 8.125, "standard_error": 0.025, "cells": 6}, "youngs_modulus_gpa": {"mean": 93.604, "standard_error": 4.861, "cells": 5}, "mean_coordination": {"mean": 11.73, "standard_error": 0.052, "cells": 6}, "mean_bond_length_angstrom": {"mean": 2.485, "standard_error": 0.003, "cells": 6}, "formation_energy_ev_per_atom": {"mean": -0.199, "standard_error": 0.004, "cells": 6}, "reuss_lower_bound_on_youngs_modulus_gpa": 84.419, "neighbours": {"Cu": {"Cu": {"number": 4.944, "median_distance_angstrom": 2.528}, "Ni": {"number": 5.622, "median_distance_angstrom": 2.573}, "P": {"number": 1.583, "median_distance_angstrom": 2.45}}, "Ni": {"Cu": {"number": 3.307, "median_distance_angstrom": 2.573}, "Ni": {"number": 6.451, "median_distance_angstrom": 2.584}, "P": {"number": 2.582, "median_distance_angstrom": 2.236}}, "P": {"Cu": {"number": 2.5, "median_distance_angstrom": 2.45}, "Ni": {"number": 6.93, "median_distance_angstrom": 2.236}}}, "notes_on_the_results": {"remarks": ["Cell 5 gave no elastic constants. An atom moved by over 0.15 Å under a strain of 1%, which doesn't count as elastic."]}, "run_times": ["tight r²SCAN relaxation in our DFT code, 6 runs (98 to 102 atoms): 19 to 73 s each on 16 vCPUs (AMD EPYC, Intel Xeon).", "r²SCAN relaxations in our DFT code at a strain of each sign, 31 runs (98 to 102 atoms): 39 to 137 s each on 16 vCPUs (AMD EPYC, Intel Xeon)."]}